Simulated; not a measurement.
{"formula": "AgBiO3", "space_group": "C2/m", "property": "electric field gradients and quadrupole couplings", "method": {"name": "r²SCAN", "program": "dft", "known_error": "In our tests on 74 crystals, 83 quadrupole couplings of various elements lay typically 10% from the measured ones, and within 25% four times in five, though small ones can be far off."}, "notes": ["The gradients are for atoms at rest. Vzz is the tensor's principal value of largest size. A coupling is the size of eQVzz/h, for the isotope's tabulated quadrupole moment Q (Stone, IAEA, INDC(NDS)-0833, 2021, and for Bi arXiv:2503.19488). A site's number counts its element's sites in the structure's order. The gradients are calculated with harder PAW data than usual, which can change the gradients at elements other than Bi by about a tenth.", "Spin–orbit coupling is left out, which can move the gradients at and beside Bi. In our tests it moved some heavy elements' by next to nothing, and Bi's in Bi₂Se₃ by over half.", "The remaining notes are on the crystal's structure and ground state.", "r²SCAN puts Cu's and Ag's filled d levels too high, so such a compound's gap is typically 0.8 to 1.5 eV too narrow, and can close."], "caution": "Some of these results are doubtful; see the notes after them.", "values": {"sites": {"Ag": {"Vzz_1e21_V_per_m2": 5.75, "asymmetry": 0.8}, "Bi": {"Vzz_1e21_V_per_m2": 13.0, "asymmetry": 0.49, "Vzz_axis": "at 55° to its shortest bond (to O)", "isotope": "209Bi", "quadrupole_coupling_size_MHz": 133, "highest_NQR_line_MHz": 21.7}, "O1": {"Vzz_1e21_V_per_m2": -8.48, "asymmetry": 0.63, "isotope": "17O", "quadrupole_coupling_size_MHz": 5.25, "highest_NQR_line_MHz": 1.48}, "O2": {"Vzz_1e21_V_per_m2": -11.2, "asymmetry": 0.62, "isotope": "17O", "quadrupole_coupling_size_MHz": 6.92, "highest_NQR_line_MHz": 1.95}}}, "structure": {"cell": {"a": 5.718, "b": 9.786, "c": 6.095, "beta": 116.22}, "sites": [["Ag", "4i", 0.1723, 0, 0.3837], ["Bi", "4g", 0, 0.3306, 0], ["O", "4i", 0.4895, 0, 0.2218], ["O", "8j", 0.0886, 0.1845, 0.7903]], "relaxed_in": "r²SCAN", "starting_structure": "a calculated one from the Alexandria database"}, "ground_state": {"method": "r²SCAN", "program": "dft", "energy_above_hull_meV_per_atom": 60, "magnetic_order": "none"}, "notes_on_the_results": {"notes": ["By Löwdin's projections, Bi's p orbital along the axis of Vzz holds 0.55 electrons, and the two across it 0.56 each on average. These counts move charge from anions to cations, so they compare only between sites with like neighbours, and to about 0.03 electron. In our tests an imbalance of under 0.2 electron followed the gradient poorly.", "At Ag, O1 and O2, a coarser mesh of k-points may change the gradient by up to a quarter, or by 0.04 × 10²¹ V/m² where it is small.", "Where the asymmetry is near 1, Vzz's sign and axis say little."]}, "run_times": {"this_property": ["r²SCAN single point with electric field gradients, 2 runs (10 atoms, 800 eV cutoff): 23 s (1,210 k-points) and 50 s (2,744 k-points) on 16 vCPUs (AMD EPYC).", "r²SCAN single point (10 atoms, 648 k-points): 11 s on 16 vCPUs (AMD EPYC).", "Together these used 22 vCPU-minutes."]}}